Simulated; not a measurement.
{"formula": "Ni14IrCu", "space_group": "Amm2", "property": "magnetocrystalline anisotropy and orbital moments", "method": {"name": "r²SCAN with spin–orbit coupling, in the projected form, by second variation, summed by tetrahedra, without the spins' canting", "program": "dft", "known_error": "On 20 ferromagnetic metals in our tests, given their measured structures and orders, it had the measured easy direction for 16 and the anisotropy constant within a factor of two for 10, but another order can reverse its sign. r²SCAN has no unique form for spins that can tilt. On 60 random magnets with small cells, in the DFT code but with smearing, older PAW data and coarser k-meshes, the spin–orbit part in its multicollinear form, which we trust less, differed from the projected form's by a median of 21%, and had the other sign for 6."}, "notes": ["The anisotropy field is 2K/M, the magnetic hardness is √(K/μ₀M²), and the bound on the energy product is for a coercivity as large as that field.", "With so heavy an element, second variation can be a third off a self-consistent result.", "The anisotropy is for 0 K, and includes the dipolar energy. We haven't tested the orbital moments against measurements.", "An element's sites are numbered as they come in the structure.", "The remaining notes are on the crystal's structure and ground state.", "r²SCAN can give a metal moments that are too large, or that the real one lacks, and can choose the wrong order."], "structure": {"cell": {"a": 8.13, "b": 4.977, "c": 8.619}, "sites": [["Ni", "2a", 0, 0, 0], ["Ni", "2a", 0, 0, 0.4997], ["Ni", "4c", 0.2471, 0, 0.166], ["Ni", "4c", 0.2473, 0, 0.6652], ["Ni", "4d", 0, 0.2492, 0.7491], ["Ni", "4e", 0.5, 0.2481, 0.5823], ["Ni", "8f", 0.2457, 0.2487, 0.417], ["Ir", "2b", 0.5, 0, 0.8328], ["Cu", "2b", 0.5, 0, 0.3326]], "relaxed_in": "r²SCAN", "starting_structure": "a calculated one from the Alexandria database"}, "values": {"anisotropy_constant_MJ_per_m3": 0.59, "anisotropy_energy_meV_per_magnetic_atom": 0.043, "easy_axis": "a", "hard_axis": "c", "direction_is_clear_of_the_k_point_error": true, "anisotropy_field_T": 2.1, "magnetic_hardness_parameter": 1.21, "bound_on_the_energy_product_kJ_per_m3": 101, "spin_magnetisation_T": 0.71, "orbital_moments_μB": {"spins along a": {"Ni1": 0.054, "Ni2": 0.046, "Ni3": 0.06, "Ni4": 0.05, "Ni5": 0.051, "Ni6": 0.039, "Ni7": 0.051, "Ir": 0.098, "Cu": -0.004}, "spins along b": {"Ni1": 0.054, "Ni2": 0.041, "Ni3": 0.057, "Ni4": 0.051, "Ni5": 0.048, "Ni6": 0.044, "Ni7": 0.052, "Ir": 0.073, "Cu": 0.006}}}, "ground_state": {"method": "r²SCAN", "program": "dft", "energy_above_hull_meV_per_atom": 36, "magnetic_order": "ferromagnetic"}, "notes_on_the_results": {"notes": ["Spin–orbit coupling is added to the collinear state by second variation. In r²SCAN the spin moments within atomic spheres are Ni1 0.83, Ni2 0.73, Ni3 0.91, Ni4 0.79, Ni5 0.81, Ni6 0.67, Ni7 0.77, Ir 0.55, Cu 0.05 μB. The magnetic atoms are taken to be those of Ni1, Ni2, Ni3, Ni4, Ni5, Ni6, Ni7 and Ir.", "The easiest direction is a. Spins along b cost 0.043 meV per magnetic atom more, and along c, the hardest, 0.125. The barrier between the first two is K = 0.59 MJ/m³, to within about 0.13 from the k-points and how they are summed.", "In meV per magnetic atom, the energy along b less that along a is made of +0.0370 from spin–orbit coupling in second variation with smearing, +0.0065 from removing the smearing and −0.0004 from the dipolar fields between the atoms (without a sample's shape). Half the change in each element's spin–orbit energy is Ni −0.0278, Ir +0.0728, Cu +0.0089. That splits what two elements cause together equally between them, and would add up to the first part if second order were exact. Here the shares add up to +0.0540, which is far from it, so they are at best a rough guide to which element causes the anisotropy.", "Orbital moments are means over a site's atoms, projected on orthogonalised (Löwdin) atomic orbitals, in second variation, and positive where parallel to the atom's spin.", "The dipolar part is summed over the spin density of the run without spin–orbit coupling. It leaves out each atom's field on itself, taking an atom to be all the points that lie nearest to it.", "In its projected form, r²SCAN sees the spin density only along the direction that is being tested, so a tilt of the spins away from that direction has no exchange field. Symmetry lets the spins cant when they lie along some of these directions. The projected form leaves out the energy of that canting, which can exceed the whole anisotropy, and reverse its sign.", "The finest k-mesh has 6,912 points. The directions' energies are summed on it by tetrahedra, which have no smearing but converge more slowly with the k-mesh. The density, the spin and orbital moments and the elements' shares have a Gaussian smearing of 0.1 eV. The PAW data and the cutoff, of 627 eV, are the defaults of the DFT code."]}, "run_times": {"this_property": ["r²SCAN single point (16 atoms, 256 k-points, spin-polarised): 85 s on 8 vCPUs (Intel Xeon).", "NumPy and SciPy, dipolar sum over the spin density: 5 s on 8 vCPUs (Intel Xeon).", "r²SCAN single point with force-theorem magnetic anisotropy, continued from the converged state, 2 runs (16 atoms, 256 k-points, spin-polarised): 11 min (2,048-point k-mesh for the non-self-consistent bands) and 33 min (6,912-point k-mesh for the non-self-consistent bands) on 8 vCPUs (Intel Xeon).", "Together these used 6.2 vCPU-hours."]}}